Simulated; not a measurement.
{"formula": "LuB2", "space_group": "P6/mmm", "property": "relaxed structure and ground state", "method": {"name": "rev-vdW-DF2", "program": "VASP 6.6.1", "in_general": "The crystal is relaxed with density functional theory in VASP, a plane-wave PAW code, using rev-vdW-DF2, a nonlocal van der Waals functional, with spin. DFT starts from a learned potential's guess (PET-MAD or PET-OMat) where that lies near the starting structure, and from the starting structure too where the guess goes far. A few collinear magnetic orders are tried wherever a moment survives, and the relaxation keeps the starting symmetry unless such an order lowers it. All this is at 0 K, for perfectly ordered crystals, without zero-point energy, spin–orbit coupling or a Hubbard U. VASP gives the energies, forces and stresses, and our own optimiser moves the atoms and the cell, with the stress corrected for the finite cutoff."}, "structure": {"cell": {"a": 3.224, "c": 3.687}, "sites": [["Lu", "1a", 0, 0, 0], ["B", "2d", "1/3", "2/3", 0.5]], "relaxed_in": "rev-vdW-DF2", "starting_structure": "a measured one from the Crystallography Open Database", "before_relaxation": {"space_group": "P6/mmm", "cell": {"a": 3.244, "c": 3.706}, "sites": [["Lu", "1a", 0, 0, 0], ["B", "2d", "1/3", "2/3", 0.5]]}}, "values": {"volume_Å3_per_atom": 11.06, "density_g_per_cm3": 9.84, "formation_energy_eV_per_atom": -0.727, "band_gap_eV": 0.0, "magnetic_order": "none"}, "measured": ["Measured at an unlisted temperature: a = 3.244 Å and c = 3.706 Å (High Temperatures-High Pressures 22, 453, 1990; COD 1510749). The relaxed volume is 1.7% smaller."], "notes_on_the_results": {"notes": ["Relaxed LuB₂: space group P6/mmm, 3 atoms in the primitive cell, 11.06 Å³ per atom, 9.84 g/cm³", "Neighbours: Lu has 12 B at 2.62 Å and 6 Lu at 3.22 Å. B has 3 B at 1.86 Å and 6 Lu at 2.62 Å.", "Formation energy: −0.727 eV per atom, from hcp Lu (space group P6_3/mmc) and α-rhombohedral B (space group R-3m).", "Magnetism: no moments. No lower state came from starting with parallel spins.", "Band gap (rev-vdW-DF2): none, so it is a metal. The density of states at the Fermi level, averaged over about 0.1 eV, is 0.30 per eV per atom."]}, "run_times": {"this_calculation": ["VASP, rev-vdW-DF2 single point, 3 runs (3 atoms, light settings): from 14 s (900 k-points) to 28 s (900 k-points, spin-polarised) on 16 vCPUs, summing to 60 s.", "The learned potential PET-OMat, finite-difference Hessian to precondition DFT's relaxation, 2 runs (3 atoms): 10 s each on 4 vCPUs (AMD EPYC).", "VASP, rev-vdW-DF2 relaxation, 2 runs (3 atoms, 3 steps): 49 s (648 k-points) and 79 s (4,335 k-points) on 16 vCPUs.", "VASP, rev-vdW-DF2 single point with band energies (3 atoms, 1,584 k-points, bands at 248 k-points): 27 s on 16 vCPUs (AMD EPYC).", "Together these used 59 vCPU-minutes."]}}